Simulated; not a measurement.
{"material": "amorphous SiO₂/largely crystalline HfO₂ with an oxide layer of 75% Sn and 25% La", "family": "dipole layers between amorphous silica and largely crystalline hafnia", "design": {"dopant": "Sn", "codopant": "La", "share": 25}, "added_cations_1e14_per_cm2": {"La": 1.81, "Sn": 5.44}, "method": "Learned potentials made this structure. NEP89 quenched the two films, and PET-MAD relaxed them, and then, with every mass set to 25 u, melted the middle of the stack at 5000 K, held it at 3200 K for 4.5 ps, cooled it to 1400 K in 9 ps and then to 100 K, and relaxed it. r²SCAN at 500 eV (PAW, Γ point, dipole correction) then relaxed it for up to 12 steps, towards 0.12 eV/Å. Atoms tagged 0 stayed where the potentials put them, and those tagged 2 moved as one body. The undoped stacks' and crystalline oxides' values were calculated beforehand in the DFT code, with the same PAW files. A threshold shift is the vacuum step of a blank, which is the same stack with a layer of HfO₂, less this stack's.", "check_against_measurements": "This method missed its check: for six elements, differences between mean shifts were 0.32 V off, where 0.25 was allowed and predicting no change gives 0.44. That supports a large change's direction, and not its size. The other quantities are unchecked. No measured shift was compared for Sn.", "limits": "There is no silicon channel, gate metal or fixed charge, and the layer was put at the interface by hand. The potentials have no explicit long-range electrostatics. PET-MAD's energies favour large dipoles more than r²SCAN's do, so it probably exaggerates differences between layers. The slab's free faces can set its gap. The melt's height is fixed by an assumed volume for each oxide, which the added thickness mostly repeats.", "note": "This is one small glass. Its step scatters from glass to glass by 0.6 to 1.2 V, depending on the layer, so only the mean of many is a prediction. A state's shares are as the DFT code divides it among the atoms, and another division would give other shares.", "zero_of_the_shifts": "The blank only adds HfO₂ to HfO₂, which should shift nothing, yet its vacuum step lies 0.26 ± 0.05 V from that of the stack with no layer, for an unknown cause. So the zero of these shifts is unsure by about that much, and those from the blank were mostly more negative than the measured ones. This layer's mean shift is negative from the blank and positive from the stack with no layer, so the calculation doesn't show which way it moves a threshold.", "threshold_shift_of_all_cells_V": {"mean": -0.218, "standard_error": 0.074, "cells": 124, "mean_from_the_stack_with_no_layer": 0.048}, "r2SCAN": {"vacuum_step_hafnia_less_silica_eV": -0.045, "slab_gap_eV": 2.716, "highest_filled_state_shares": {"O": 0.94, "Si": 0.03, "Hf": 0.03, "Sn": 0.0, "La": 0.0}, "lowest_empty_state_shares": {"O": 0.6, "Si": 0.05, "Hf": 0.02, "Sn": 0.31, "La": 0.02}, "threshold_shift_V": -1.35, "largest_force_left_eV_per_angstrom": 0.036, "dopants": {"La": {"effective_coordination_number": 5.76, "oxygen_bond_angstrom": 2.459, "share_of_its_oxygens_on_Si": 0.46, "share_of_its_oxygens_on_Hf": 0.46}, "Sn": {"effective_coordination_number": 4.94, "oxygen_bond_angstrom": 2.015, "share_of_its_oxygens_on_Si": 0.5, "share_of_its_oxygens_on_Hf": 0.5}}, "Si_O_Si_bridges": 41, "oxygens_on_one_Si": 15, "O_O_bonds": 0}, "structure_from_the_learned_potentials": {"cell_angstrom": [10.5, 10.5, 29.0], "elements": "O O Si O Si O O O O O Si Si O O O O O O O Si O O Si O O O O O Si O O O O Si O Si O Si O O Si O O O Si O O O Si O Si Si Si Si Si O O O O O O O O O Si Si Si Si O Si O Si O O O Hf O O O O O O O Hf Hf O O O O O Hf Hf O O O O O O Hf Hf O O Hf O Hf O O Hf Hf O Hf Hf O O Hf O Hf O O Hf O O O O O O Hf O Hf O O Hf O O O Hf O Hf Hf O O Hf Hf O Sn O O Sn O O Sn O O O La O O O O Sn Sn Sn O La O O O", "tags": "11101100100001111100010011001010101110101001101101000000001100000111111121221212111222211121221111211111122112211222122221212222112211121122211211111111111111111111111", "positions_angstrom": [[1.362, 5.023, 14.371], [9.134, 5.863, 10.933], [1.273, 0.722, 9.074], [2.556, 7.418, 8.501], [0.218, 5.105, 15.527], [8.115, 1.514, 13.22], [2.048, 0.667, 7.674], [3.734, 3.728, 5.74], [1.274, 9.666, 9.591], [0.396, 8.59, 7.456], [4.088, 7.032, 8.15], [5.14, 9.681, 6.621], [4.251, 5.845, 7.063], [2.055, 1.661, 10.132], [2.351, 8.885, 12.296], [7.486, 4.289, 12.317], [0.255, 7.314, 9.822], [10.203, 4.456, 9.295], [7.866, 5.01, 7.351], [4.957, 4.532, 6.425], [5.914, 10.472, 7.823], [8.226, 10.442, 9.141], [1.022, 4.642, 8.314], [4.654, 8.32, 7.361], [8.486, 1.978, 10.658], [6.494, 8.82, 10.019], [7.579, 8.41, 7.652], [7.849, 2.363, 8.091], [9.247, 1.634, 12.048], [9.134, 9.117, 5.579], [10.375, 2.777, 12.266], [1.551, 3.405, 7.402], [7.127, 4.355, 9.708], [1.189, 8.236, 8.804], [7.787, 9.677, 14.646], [0.306, 5.678, 10.357], [4.782, 8.098, 11.846], [7.139, 3.821, 8.171], [2.812, 4.073, 12.365], [9.204, 5.132, 5.208], [2.048, 5.395, 12.968], [6.347, 9.361, 5.546], [3.873, 10.435, 5.948], [1.852, 5.224, 9.577], [5.65, 7.555, 10.649], [7.524, 7.031, 5.465], [6.33, 4.383, 15.218], [10.303, 1.359, 8.798], [2.306, 0.413, 6.09], [10.075, 9.254, 16.483], [7.704, 5.474, 5.803], [7.001, 9.549, 8.646], [0.225, 5.644, 5.596], [2.143, 3.384, 5.86], [7.676, 8.526, 6.026], [5.615, 3.677, 7.642], [6.231, 4.824, 5.396], [2.024, 1.841, 5.357], [4.893, 6.735, 9.499], [2.221, 1.165, 13.169], [0.423, 7.21, 5.14], [0.58, 5.734, 7.19], [1.295, 9.807, 5.424], [1.266, 4.502, 5.031], [0.193, 8.676, 5.865], [3.598, 8.111, 13.002], [7.661, 5.156, 10.982], [8.738, 1.483, 9.144], [6.825, 6.58, 11.201], [8.274, 0.745, 14.666], [1.683, 10.041, 15.062], [0.357, 0.023, 15.92], [9.255, 6.839, 22.134], [0.819, 1.285, 16.726], [7.505, 9.591, 23.908], [5.758, 8.302, 23.528], [4.111, 2.944, 19.982], [2.259, 4.319, 21.944], [0.56, 5.467, 20.109], [4.009, 1.909, 23.966], [2.528, 5.332, 18.38], [8.149, 6.916, 13.74], [7.452, 5.454, 20.276], [9.261, 3.06, 23.532], [0.507, 0.475, 22.434], [5.763, 4.31, 21.947], [0.511, 1.909, 23.961], [4.362, 0.301, 20.167], [0.4, 0.125, 20.378], [7.618, 7.502, 16.524], [9.256, 8.303, 23.526], [9.214, 9.407, 19.881], [4.002, 9.593, 23.902], [7.506, 7.151, 23.954], [7.477, 0.231, 20.319], [5.287, 0.964, 14.625], [4.073, 5.466, 20.376], [3.932, 8.223, 20.123], [7.507, 5.72, 22.428], [7.608, 1.457, 18.545], [7.417, 2.926, 19.952], [2.298, 7.751, 18.167], [5.766, 9.356, 19.746], [6.3, 10.41, 18.1], [2.026, 9.069, 19.791], [4.004, 7.153, 23.954], [4.007, 4.348, 23.9], [2.278, 3.999, 19.848], [0.486, 1.52, 18.715], [0.502, 9.594, 23.898], [4.005, 5.722, 22.428], [7.319, 6.656, 18.354], [9.131, 5.74, 18.356], [7.511, 1.907, 23.969], [4.008, 0.475, 22.44], [0.509, 4.35, 23.895], [3.98, 6.714, 18.772], [5.761, 9.561, 21.949], [2.258, 6.841, 22.13], [5.761, 3.057, 23.534], [2.26, 1.589, 22.146], [0.668, 4.633, 16.97], [5.757, 6.835, 22.138], [0.185, 8.113, 19.454], [2.254, 9.565, 21.944], [9.259, 4.314, 21.944], [2.26, 3.061, 23.53], [5.76, 1.586, 22.153], [3.338, 1.022, 15.09], [9.923, 0.641, 14.685], [9.258, 1.59, 22.148], [7.508, 0.472, 22.441], [5.688, 5.41, 18.293], [7.591, 8.168, 19.658], [0.468, 2.98, 20.159], [2.256, 8.305, 23.523], [5.719, 2.498, 17.872], [5.764, 4.077, 19.837], [0.506, 5.724, 22.422], [7.512, 4.347, 23.902], [9.251, 9.564, 21.948], [9.236, 4.177, 19.758], [0.712, 6.331, 18.16], [0.507, 7.154, 23.95], [9.08, 8.038, 15.252], [2.25, 2.592, 18.396], [9.248, 0.23, 18.412], [5.735, 2.605, 15.799], [4.171, 8.781, 14.336], [9.255, 2.739, 18.303], [3.859, 1.399, 18.536], [3.147, 6.549, 13.166], [10.199, 8.492, 13.503], [3.958, 0.295, 16.836], [5.733, 9.273, 16.038], [7.6, 1.545, 15.933], [2.166, 0.111, 18.693], [10.036, 0.172, 11.864], [9.403, 4.358, 14.94], [7.785, 5.002, 14.121], [1.002, 9.996, 13.154], [1.775, 2.541, 11.842], [10.441, 6.694, 15.922], [8.926, 8.13, 11.71], [5.488, 7.946, 18.111], [0.871, 5.773, 11.899], [3.725, 2.826, 15.664]]}, "structure_after_r2SCAN": {"cell_angstrom": [10.5, 10.5, 29.0], "elements": "O O Si O Si O O O O O Si Si O O O O O O O Si O O Si O O O O O Si O O O O Si O Si O Si O O Si O O O Si O O O Si O Si Si Si Si Si O O O O O O O O O Si Si Si Si O Si O Si O O O Hf O O O O O O O Hf Hf O O O O O Hf Hf O O O O O O Hf Hf O O Hf O Hf O O Hf Hf O Hf Hf O O Hf O Hf O O Hf O O O O O O Hf O Hf O O Hf O O O Hf O Hf Hf O O Hf Hf O Sn O O Sn O O Sn O O O La O O O O Sn Sn Sn O La O O O", "tags": "11101100100001111100010011001010101110101001101101000000001100000111111121221212111222211121221111211111122112211222122221212222112211121122211211111111111111111111111", "positions_angstrom": [[1.544, 4.822, 14.299], [9.191, 5.831, 10.952], [1.275, 0.725, 9.074], [2.556, 7.418, 8.501], [0.411, 4.9, 15.47], [8.243, 1.421, 13.212], [2.048, 0.667, 7.674], [3.734, 3.728, 5.74], [1.29, 9.667, 9.58], [0.396, 8.59, 7.456], [4.088, 7.032, 8.15], [5.14, 9.681, 6.621], [4.251, 5.845, 7.063], [2.05, 1.682, 10.109], [2.428, 8.829, 12.164], [7.554, 4.218, 12.291], [0.273, 7.305, 9.824], [10.229, 4.44, 9.308], [7.866, 5.01, 7.351], [4.957, 4.532, 6.425], [5.914, 10.472, 7.823], [8.216, 10.449, 9.139], [1.022, 4.642, 8.314], [4.654, 8.32, 7.361], [8.552, 1.966, 10.66], [6.503, 8.794, 10.0], [7.579, 8.41, 7.652], [7.849, 2.363, 8.091], [9.346, 1.571, 12.021], [9.134, 9.117, 5.579], [10.488, 2.694, 12.261], [1.551, 3.405, 7.402], [7.153, 4.344, 9.703], [1.189, 8.236, 8.804], [8.011, 9.49, 14.54], [0.352, 5.671, 10.366], [4.868, 8.024, 11.846], [7.139, 3.821, 8.171], [2.948, 4.09, 12.215], [9.204, 5.132, 5.208], [2.167, 5.355, 12.923], [6.347, 9.361, 5.546], [3.873, 10.435, 5.948], [1.878, 5.234, 9.55], [5.704, 7.503, 10.623], [7.524, 7.031, 5.465], [6.537, 4.166, 15.198], [10.302, 1.336, 8.751], [2.306, 0.413, 6.09], [10.304, 9.098, 16.386], [7.704, 5.474, 5.803], [7.001, 9.549, 8.646], [0.225, 5.644, 5.596], [2.143, 3.384, 5.86], [7.676, 8.526, 6.026], [5.615, 3.677, 7.642], [6.231, 4.824, 5.396], [2.024, 1.841, 5.357], [4.915, 6.71, 9.479], [2.382, 1.043, 13.038], [0.423, 7.21, 5.14], [0.58, 5.734, 7.19], [1.295, 9.807, 5.424], [1.266, 4.502, 5.031], [0.193, 8.676, 5.865], [3.651, 8.108, 12.942], [7.723, 5.115, 10.981], [8.75, 1.482, 9.138], [6.884, 6.54, 11.17], [8.445, 0.575, 14.611], [1.848, 9.911, 14.932], [0.553, -0.111, 15.826], [9.465, 6.608, 22.03], [0.93, 1.16, 16.639], [7.716, 9.361, 23.804], [5.968, 8.072, 23.424], [4.322, 2.703, 19.873], [2.47, 4.088, 21.84], [0.778, 5.253, 20.011], [4.22, 1.678, 23.863], [2.748, 5.106, 18.277], [8.31, 6.756, 13.725], [7.654, 5.237, 20.166], [9.472, 2.83, 23.428], [0.717, 0.244, 22.33], [5.974, 4.08, 21.844], [0.721, 1.678, 23.857], [4.54, 0.06, 20.037], [0.629, -0.1, 20.264], [7.857, 7.324, 16.47], [9.466, 8.073, 23.422], [9.426, 9.191, 19.79], [4.213, 9.362, 23.798], [7.717, 6.921, 23.851], [7.675, 0.011, 20.209], [5.696, 0.683, 14.53], [4.276, 5.235, 20.269], [4.146, 7.994, 20.027], [7.717, 5.489, 22.324], [7.816, 1.244, 18.431], [7.602, 2.708, 19.832], [2.508, 7.536, 18.08], [5.976, 9.13, 19.665], [6.5, 10.183, 17.995], [2.24, 8.872, 19.682], [4.215, 6.923, 23.85], [4.218, 4.118, 23.796], [2.499, 3.778, 19.749], [0.681, 1.314, 18.624], [0.713, 9.364, 23.795], [4.216, 5.492, 22.324], [7.533, 6.427, 18.297], [9.344, 5.538, 18.274], [7.722, 1.676, 23.865], [4.218, 0.244, 22.336], [0.719, 4.119, 23.792], [4.187, 6.494, 18.678], [5.971, 9.331, 21.846], [2.468, 6.611, 22.026], [5.972, 2.827, 23.431], [2.47, 1.359, 22.042], [0.852, 4.414, 16.904], [5.967, 6.605, 22.034], [0.394, 7.904, 19.348], [2.465, 9.334, 21.84], [9.47, 4.084, 21.841], [2.47, 2.83, 23.426], [5.971, 1.355, 22.049], [3.675, 0.633, 14.834], [10.106, 0.475, 14.57], [9.468, 1.359, 22.044], [7.719, 0.242, 22.337], [5.9, 5.189, 18.199], [7.803, 7.957, 19.565], [0.68, 2.775, 20.051], [2.466, 8.075, 23.42], [5.879, 2.26, 17.742], [5.956, 3.853, 19.747], [0.717, 5.494, 22.318], [7.722, 4.117, 23.799], [9.462, 9.334, 21.844], [9.44, 3.96, 19.66], [0.934, 6.118, 18.095], [0.718, 6.923, 23.846], [9.317, 7.857, 15.202], [2.465, 2.366, 18.3], [9.442, 0.014, 18.321], [5.939, 2.361, 15.694], [4.221, 8.919, 14.21], [9.454, 2.534, 18.219], [4.053, 1.163, 18.41], [3.207, 6.556, 13.214], [10.358, 8.358, 13.415], [4.179, 0.09, 16.68], [6.008, 9.054, 16.005], [7.853, 1.338, 15.931], [2.362, -0.128, 18.518], [10.095, 0.098, 11.791], [9.593, 4.17, 14.863], [7.963, 4.84, 14.105], [1.077, 9.928, 13.053], [1.897, 2.521, 11.858], [10.662, 6.501, 15.833], [8.937, 8.091, 11.749], [5.705, 7.728, 18.02], [0.952, 5.742, 11.896], [3.979, 2.501, 15.298]]}, "run_times": ["melt and quench of 2 cells with the learned potential PET-MAD, 64 runs (167 atoms): 2,199 to 6,487 s each on 4 vCPUs (AMD EPYC, Intel Xeon).", "r²SCAN relaxation, 127 runs (167 atoms): 126 to 1,233 s each on 16 vCPUs (AMD EPYC, Intel Xeon).", "HSE06 single point, 4 runs (167 atoms): 661 to 1,401 s each on 16 vCPUs (AMD EPYC, Intel Xeon)."]}